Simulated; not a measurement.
{"formula": "HfCo4Au", "space_group": "F-43m", "property": "plasma frequency and Fermi velocity", "method": {"name": "r²SCAN", "program": "The DFT code and BoltzTraP2 26.3.1", "known_error": "In our tests on 28 metals, its plasma frequencies missed the measured ones by 13% in the median and were mostly too high, most of all in the magnets Fe and FeSn, at 1.7 and 2.6 times the measured."}, "notes": ["BoltzTraP2 interpolated the bands from 560 irreducible k-points. The sums over the Fermi surface are at 300 K, without spin–orbit coupling. The plasma frequency is Drude's, unscreened. All electrons are taken to have one mean free path λ, which isn't calculated. Correlations that make electrons heavier are left out.", "These are the figures of the magnetic order that is given, and can change much with that order.", "The remaining notes are on the crystal's structure and ground state.", "r²SCAN puts the magnetic metals Cr, Fe and Co too low in energy beside many of their compounds, so one that has been made can seem unstable, most of all where that element is among its competing phases.", "r²SCAN can give a metal moments that are too large, or that the real one lacks, and can choose the wrong order."], "structure": {"cell": {"a": 6.827}, "sites": [["Hf", "4a", 0, 0, 0], ["Co", "16e", 0.6259, 0.6259, 0.6259], ["Au", "4c", 0.25, 0.25, 0.25]], "relaxed_in": "r²SCAN", "starting_structure": "a calculated one from the Alexandria database"}, "values": {"plasma_frequency_eV": 3.88, "rms_fermi_velocity_1e5_m_per_s": 2.72, "resistivity_times_mean_free_path_1e-16_ohm_m2": 10.7, "spin_polarisation_of_current_percent": 42}, "ground_state": {"method": "r²SCAN", "program": "dft", "energy_above_hull_meV_per_atom": 41, "magnetic_order": "ferromagnetic"}, "notes_on_the_results": {"notes": ["The mean plasma frequency is 3.27 eV for the majority spin and 2.10 eV for the minority spin, which add in squares. In these sums the two spins have 0.26 and 0.77 states per eV and atom, with root-mean-square velocities of 4.59 and 1.70 × 10⁵ m/s. With one relaxation time, the current's spin polarisation is 42%, in favour of the majority spin."]}, "run_times": {"this_property": ["r²SCAN single point with band energies, 2 runs (6 atoms, 10×10×10 k-mesh, spin-polarised): 20 s (bands at 45 k-points) and 27 s (bands at 104 k-points) on 4 vCPUs (AMD EPYC).", "r²SCAN single point with band energies, 5 runs (6 atoms, 10×10×10 k-mesh, spin-polarised): from 16 s (bands at 220 k-points) to 28 s (bands at 560 k-points) on 16 vCPUs (AMD EPYC), summing to 1.8 min.", "BoltzTraP2, band interpolation and Boltzmann transport, 4 runs (6 atoms, 13 bands): from 11 s (220 irreducible k-points) to 16 s (560 irreducible k-points) on 4 vCPUs (AMD EPYC), summing to 53 s.", "Together these used 36 vCPU-minutes."]}}